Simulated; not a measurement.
{"material": "AlN with B on 2.08% of the cation sites, stress-free", "series": ["Wurtzites with 1 B on cation sites, in a cell of 48 formula units, stress-free: the host changes", "AlN with n B on cation sites, in a cell of 48 formula units, stress-free: the number n changes"], "method": "Plane-wave PAW DFT in our DFT code, with static nuclei, in a neutral periodic cell of 48 formula units, Al47BN48. Structures were searched with the learned potential PET-MAD, which also proposed the steps, and relaxed on r²SCAN+rVV10's forces at the k-point (¼, ¼, ¼). Values in r²SCAN, PBEsol and LDA are each relaxed again in that functional, on its own lattice, and HSE06's are single points on the r²SCAN+rVV10 structures. Energies, gaps and charges are taken on four k-points that include Γ, after a search for lower electronic states, which also tries spin in the main method, and in the others if the gap is narrow. A gap is between the last filled and the first empty level there, a defect's included. The smooth cutoff is centred at 570 eV, or 510 eV in HSE06. The cell's size and c/a are free, and it keeps its hexagonal or cubic shape. The cations are in one fixed quasi-random arrangement. Coordinations are Hoppe's effective ones, with their weighted bond lengths. The layered structure is the wurtzite's own cell, relaxed with each column's mean buckling held at zero, so it needn't be a minimum. Rock salt and zinc blende have a quasi-random arrangement of their own. Two cells' levels are lined up by the mean electrostatic potential at their N atoms. There is no vibrational, surface or interface energy.", "known_errors": ["The checks against measurements give mean differences, for r²SCAN+rVV10 unless another method is named. Our marks were set beforehand. A value's is in brackets, and changes between compositions or stresses have to be within 50% of their size, with 80% going the right way.", "The lattice constant a, against AlScN and GaScN films: 0.8% off on 13 values (mark 1%); the changes are 31% off; 9 of 9 go the right way. This met our marks.", "The ratio c/a, against AlScN, AlBN, GaScN and ZnMgO films: 0.9% off on 20 values (mark 1.5%); the changes are 33% off; 12 of 12 go the right way. This met our marks.", "The HSE06 gap, against AlScN, AlBN, AlYN and ZnMgO films: 12% off on 13 values (mark 10%); the changes are 39% off; 7 of 8 go the right way. This missed our marks.", "The dopant's share past which rock salt is lower than wurtzite, against where it first appears in films: 33% off on 4 values (mark 25%). This missed our marks. It's 49% against 35 to 40% in AlScN, 37% against 58% in ZnMgO, and 19% against 30% in AlCrN.", "Other dopants weren't checked, nor the effects of vacancies or strain.", "VASP's r²SCAN+rVV10 differs by 1% on 7 energies (of 339 meV per formula unit on average).", "In undoped crystals, on 33 energies (of 350 meV per formula unit on average), the differences from the RPA are 3% for r²SCAN+rVV10, 5% for r²SCAN, 9% for PBEsol, 6% for LDA and 4% for HSE06.", "A doped cell's stress-free phases are searched twice, the second time harder. So a lower form may remain.", "Another quasi-random arrangement of the dopants changed 36 energies between phases by 5% on average, and 27 meV per formula unit at most."], "energy_over_the_wurtzite_phase_meV_per_formula_unit": {"layered hexagonal (held flat)": {"r²SCAN+rVV10": 236.7, "r²SCAN": 246.2, "PBEsol": 204.6, "LDA": 202.5, "HSE06": 235.7, "methods_agree_on_the_sign": "yes"}, "rock salt": {"r²SCAN+rVV10": 325.7, "r²SCAN": 365.0, "PBEsol": 236.5, "LDA": 223.9, "HSE06": 316.2, "methods_agree_on_the_sign": "yes"}, "zinc blende": {"r²SCAN+rVV10": 47.0, "r²SCAN": 47.4, "PBEsol": 43.7, "LDA": 44.2, "HSE06": 51.3, "methods_agree_on_the_sign": "yes"}}, "lowest_of_these": {"r²SCAN+rVV10": "wurtzite", "r²SCAN": "wurtzite", "PBEsol": "wurtzite", "LDA": "wurtzite", "HSE06": "wurtzite"}, "changes": {"from": "AlN, stress-free", "the layered hexagonal (held flat) phase's energy over the wurtzite phase's, in meV per formula unit": {"r²SCAN+rVV10": 19.3, "r²SCAN": 18.8, "PBEsol": 19.9, "LDA": 21.3, "HSE06": 19.8, "methods_agree_on_the_sign": "yes"}, "the rock salt phase's energy over the wurtzite phase's, in meV per formula unit": {"r²SCAN+rVV10": 24.8, "r²SCAN": 22.8, "PBEsol": 27.8, "LDA": 29.9, "HSE06": 25.8, "methods_agree_on_the_sign": "yes"}, "the zinc blende phase's energy over the wurtzite phase's, in meV per formula unit": {"r²SCAN+rVV10": -0.9, "r²SCAN": -0.9, "PBEsol": -0.8, "LDA": -0.9, "HSE06": -1.0, "methods_agree_on_the_sign": "too close to tell"}, "the wurtzite phase's gap, in eV": {"r²SCAN+rVV10": 0.01, "r²SCAN": 0.01, "PBEsol": 0.01, "LDA": 0.0, "HSE06": 0.01, "methods_agree_on_the_sign": "too close to tell"}, "the wurtzite phase's last filled and first empty levels, in eV": {"HSE06": [0.04, 0.05]}}, "phases": {"wurtzite": {"search": "PET-MAD relaxed 51 starts, of which 51 kept this phase, and r²SCAN+rVV10 refined 2.", "r²SCAN+rVV10": {"a_A": 3.093, "c_A": 4.956, "c_over_a": 1.602, "mean_u": 0.3816, "least_and_most_buckling_of_a_column_A": [0.56, 0.72], "volume_per_cation_site_A3": 20.53, "by_element": {"Al": {"coordination": 4.0, "bond_A": 1.887, "bader_charge_e": 2.5}, "B": {"coordination": 4.0, "bond_A": 1.67, "bader_charge_e": 2.19}, "N": {"coordination": 4.0, "bond_A": 1.879, "bader_charge_e": -2.49}}}, "r²SCAN": {"a_A": 3.097, "c_A": 4.962}, "PBEsol": {"a_A": 3.102, "c_A": 4.966}, "LDA": {"a_A": 3.078, "c_A": 4.927}, "gap_eV": {"r²SCAN+rVV10": 4.9, "r²SCAN": 4.91, "PBEsol": 4.12, "LDA": 4.42, "HSE06": 5.64}}, "layered hexagonal (held flat)": {"r²SCAN+rVV10": {"a_A": 3.269, "c_A": 4.162, "c_over_a": 1.273, "mean_u": 0.5, "least_and_most_buckling_of_a_column_A": [0.0, 0.0], "volume_per_cation_site_A3": 19.26, "by_element": {"Al": {"coordination": 4.6, "bond_A": 1.94, "bader_charge_e": 2.53}, "B": {"coordination": 3.0, "bond_A": 1.595, "bader_charge_e": 2.22}, "N": {"coordination": 4.5, "bond_A": 1.925, "bader_charge_e": -2.52}}}, "r²SCAN": {"a_A": 3.272, "c_A": 4.17}, "PBEsol": {"a_A": 3.281, "c_A": 4.168}, "LDA": {"a_A": 3.257, "c_A": 4.126}, "gap_eV": {"r²SCAN+rVV10": 3.79, "r²SCAN": 3.82, "PBEsol": 3.12, "LDA": 3.31, "HSE06": 4.52}, "last_filled_and_first_empty_levels'_shifts_from_the_wurtzite_phase_eV": {"HSE06": [1.27, 0.15]}}, "rock salt": {"search": "PET-MAD relaxed 51 starts, of which 51 kept this phase, and r²SCAN+rVV10 refined 2.", "r²SCAN+rVV10": {"a_A": 4.036, "volume_per_cation_site_A3": 16.44, "by_element": {"Al": {"coordination": 5.9, "bond_A": 2.016, "bader_charge_e": 2.54}, "B": {"coordination": 3.0, "bond_A": 1.505, "bader_charge_e": 2.25}, "N": {"coordination": 5.6, "bond_A": 1.982, "bader_charge_e": -2.54}}}, "r²SCAN": {"a_A": 4.041}, "PBEsol": {"a_A": 4.047}, "LDA": {"a_A": 4.012}, "gap_eV": {"r²SCAN+rVV10": 4.19, "r²SCAN": 4.22, "PBEsol": 3.45, "LDA": 3.46, "HSE06": 4.93}, "last_filled_and_first_empty_levels'_shifts_from_the_wurtzite_phase_eV": {"HSE06": [0.89, 0.17]}}, "zinc blende": {"search": "PET-MAD relaxed 51 starts, of which 51 kept this phase, and r²SCAN+rVV10 refined 2.", "r²SCAN+rVV10": {"a_A": 4.351, "volume_per_cation_site_A3": 20.59, "by_element": {"Al": {"coordination": 4.0, "bond_A": 1.889, "bader_charge_e": 2.49}, "B": {"coordination": 4.0, "bond_A": 1.672, "bader_charge_e": 2.18}, "N": {"coordination": 4.0, "bond_A": 1.881, "bader_charge_e": -2.49}}}, "r²SCAN": {"a_A": 4.355}, "PBEsol": {"a_A": 4.361}, "LDA": {"a_A": 4.327}, "gap_eV": {"r²SCAN+rVV10": 3.88, "r²SCAN": 3.92, "PBEsol": 3.16, "LDA": 3.22, "HSE06": 4.52}, "last_filled_and_first_empty_levels'_shifts_from_the_wurtzite_phase_eV": {"HSE06": [-0.17, -1.29]}}}, "r²SCAN+rVV10_structure_of_the_wurtzite_phase": {"cell_A": [[9.279, 0.0, 0.0], [0.0, 10.715, 0.0], [0.0, 0.0, 9.912]], "fractional_positions": {"Al": "0.0013 0.9994 0.9998; 0.1680 0.2488 0.9997; 0.0001 0.1665 0.2499; 0.1674 0.4156 0.2502; 0.0040 0.0013 0.5001; 0.1681 0.2445 0.5004; 0.9998 0.1666 0.7505; 0.1667 0.4160 0.7501; 0.0005 0.5001 0.0005; 0.1671 0.7516 0.9997; 0.0008 0.6676 0.2502; 0.1709 0.9189 0.2540; 0.0019 0.5004 0.4998; 0.1711 0.7538 0.5004; 0.0006 0.6671 0.7500; 0.1685 0.9178 0.7437; 0.3333 0.9999 0.9981; 0.4987 0.2488 0.9997; 0.3333 0.1620 0.2539; 0.4992 0.4156 0.2502; 0.4986 0.2445 0.5004; 0.3333 0.1646 0.7440; 0.4999 0.4160 0.7501; 0.3333 0.4999 0.0002; 0.4996 0.7516 0.9997; 0.3333 0.6669 0.2498; 0.4958 0.9189 0.2540; 0.3333 0.4989 0.5004; 0.4955 0.7538 0.5004; 0.3333 0.6664 0.7505; 0.4982 0.9178 0.7437; 0.6654 0.9994 0.9998; 0.8333 0.2502 0.0002; 0.6665 0.1665 0.2499; 0.8333 0.4172 0.2504; 0.6627 0.0013 0.5001; 0.8333 0.2507 0.5002; 0.6669 0.1666 0.7505; 0.8333 0.4173 0.7499; 0.6662 0.5001 0.0005; 0.8333 0.7499 0.0001; 0.6658 0.6676 0.2502; 0.8333 0.9165 0.2501; 0.6648 0.5004 0.4998; 0.8333 0.7505 0.5004; 0.6661 0.6671 0.7500; 0.8333 0.9169 0.7499", "B": "0.3334 0.0003 0.5036", "N": "0.0017 0.9990 0.1922; 0.1686 0.2484 0.1919; 0.9993 0.1669 0.4404; 0.1682 0.4130 0.4413; 0.9997 0.0004 0.6904; 0.1662 0.2495 0.6906; 0.0001 0.1665 0.9416; 0.1668 0.4159 0.9413; 0.0008 0.5002 0.1918; 0.1671 0.7523 0.1919; 0.0026 0.6694 0.4414; 0.1851 0.9262 0.4478; 0.0005 0.5002 0.6908; 0.1673 0.7499 0.6905; 0.0006 0.6670 0.9413; 0.1679 0.9175 0.9361; 0.3333 0.9999 0.1869; 0.4980 0.2484 0.1919; 0.3333 0.1473 0.4478; 0.4985 0.4130 0.4413; 0.3333 0.0000 0.6700; 0.5005 0.2495 0.6906; 0.3333 0.1651 0.9361; 0.4999 0.4159 0.9413; 0.3333 0.5001 0.1910; 0.4995 0.7523 0.1919; 0.3333 0.6656 0.4405; 0.4816 0.9262 0.4478; 0.3333 0.4997 0.6914; 0.4993 0.7499 0.6905; 0.3333 0.6668 0.9416; 0.4987 0.9175 0.9361; 0.6650 0.9990 0.1922; 0.8333 0.2502 0.1911; 0.6674 0.1669 0.4404; 0.8333 0.4183 0.4413; 0.6670 0.0004 0.6903; 0.8333 0.2504 0.6913; 0.6666 0.1665 0.9416; 0.8333 0.4172 0.9412; 0.6658 0.5002 0.1918; 0.8333 0.7498 0.1911; 0.6640 0.6694 0.4414; 0.8333 0.9174 0.4413; 0.6661 0.5002 0.6908; 0.8333 0.7500 0.6913; 0.6660 0.6670 0.9413; 0.8333 0.9169 0.9414"}}, "run_times": ["one phase's search with PET-MAD, and its r²SCAN+rVV10 relaxations in our DFT code, 3 runs (96 atoms): 119 to 132 s each on 4 vCPUs (AMD EPYC).", "one phase's search with PET-MAD, and its r²SCAN+rVV10 relaxations in our DFT code, 3 runs (96 atoms): 96 to 132 s each on 8 vCPUs (AMD EPYC).", "one route's r²SCAN+rVV10 relaxations and elastic bands in our DFT code, with starts and steps from PET-MAD (96 atoms): 606 s on 4 vCPUs (AMD EPYC).", "r²SCAN+rVV10 single points in our DFT code, with a search for lower electronic states and Bader charges (96 atoms): 317 s on 8 vCPUs (AMD EPYC).", "the phases, bands and saddle relaxed again in r²SCAN, in our DFT code, with steps from PET-MAD (96 atoms): 309 s on 4 vCPUs (AMD EPYC).", "r²SCAN single points in our DFT code, with a search for lower electronic states (96 atoms): 55 s on 8 vCPUs (AMD EPYC).", "the phases, bands and saddle relaxed again in PBEsol, in our DFT code, with steps from PET-MAD (96 atoms): 253 s on 4 vCPUs (AMD EPYC).", "PBEsol single points in our DFT code, with a search for lower electronic states (96 atoms): 43 s on 8 vCPUs (AMD EPYC).", "the phases, bands and saddle relaxed again in LDA, in our DFT code, with steps from PET-MAD (96 atoms): 245 s on 4 vCPUs (AMD EPYC).", "LDA single points in our DFT code, with a search for lower electronic states (96 atoms): 31 s on 8 vCPUs (AMD EPYC).", "HSE06 single points in our DFT code, with a search for lower electronic states (96 atoms): 29 s on one H200."]}